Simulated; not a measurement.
{"formula": "CuAu", "space_group": "Pmma", "property": "plasma frequency and Fermi velocity", "method": {"name": "r²SCAN", "program": "The DFT code and BoltzTraP2 26.3.1", "known_error": "In our tests on 28 metals, its plasma frequencies missed the measured ones by 13% in the median and were mostly too high, most of all in the magnets Fe and FeSn, at 1.7 and 2.6 times the measured."}, "notes": ["BoltzTraP2 interpolated the bands from 549 irreducible k-points. The sums over the Fermi surface are at 300 K, without spin–orbit coupling. The plasma frequency is Drude's, unscreened. All electrons are taken to have one mean free path λ, which isn't calculated. Correlations that make electrons heavier are left out."], "structure": {"cell": {"a": 4.515, "b": 2.815, "c": 4.577}, "sites": [["Cu", "2e", 0.25, 0, 0.2021], ["Au", "2f", 0.25, 0.5, 0.7094]], "relaxed_in": "r²SCAN", "starting_structure": "a calculated one from the Alexandria database"}, "values": {"plasma_frequency_eV": 8.38, "rms_fermi_velocity_1e5_m_per_s": 11.5, "resistivity_times_mean_free_path_1e-16_ohm_m2": 8.35, "lowest_plasma_frequency_eV": 7.88, "highest_plasma_frequency_eV": 8.78, "resistivity_times_mean_free_path_along_best_axis_1e-16_ohm_m2": 8.08, "resistivity_times_mean_free_path_along_worst_axis_1e-16_ohm_m2": 8.51}, "ground_state": {"method": "r²SCAN", "program": "dft", "energy_above_hull_meV_per_atom": 0, "magnetic_order": "none"}, "notes_on_the_results": {"notes": ["The plasma frequency is 8.78 eV along a, 8.46 along c and 7.88 along b, with a root mean square of 8.38. On their own k-mesh, these sums have 0.30 states per eV and atom at the Fermi level.", "The resistivity times λ is 8.08 × 10⁻¹⁶ Ω m² along a, 8.46 along c and 8.51 along b, with a harmonic mean of 8.35."]}, "run_times": {"this_property": ["r²SCAN single point with band energies, 3 runs (4 atoms, 720 k-points): from 9 s (bands at 208 k-points) to 20 s (bands at 320 k-points) on 4 vCPUs, summing to 41 s.", "BoltzTraP2, band interpolation and Boltzmann transport, 2 runs (4 atoms, 4 bands): 11 s (208 irreducible k-points) and 12 s (549 irreducible k-points) on 4 vCPUs (AMD EPYC).", "Together these used 4.3 vCPU-minutes."]}}